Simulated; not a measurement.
{"formula": "NbBr5", "space_group": "P-1", "property": "an insulator's band gap by Slater's half-occupation idea, a semilocal stand-in for GW", "method": {"name": "the DFT-1/2 method, starting from the crystal as relaxed in r²SCAN+rVV10", "program": "VASP 6.6.1; Quantum ESPRESSO 7.5 for the free atoms' tabulated potentials", "run_in": "PBEsol-1/2", "in_general": "Ferreira, Marques and Teles's method (2008) adds to PBEsol the change in an atom's potential on losing half an electron, cut off to give the widest gap. It is self-consistent, without spin–orbit coupling. Against Tran and Blaha's measured gaps (2017), ours average 0.3 eV too wide for 32 semiconductors (at worst 1.0), and too narrow for five wide-gap oxides (0.5), seven wide-gap halides (1.0), and copper(I) oxide and halides (0.9). Quantum ESPRESSO's atomic code gives that change in the potential, and VASP the levels. Our own scripts trim the change, add it to the PAW data, choose the shells and radii, and find the band edges.", "caveats": ["Its base functional and its rule for d shells were kept here partly because the alternatives overshot measured gaps further, and this crystal may have been among those compared."]}, "values": {"band_gap_in_PBEsol-1/2_in_eV": 2.31, "excess_of_the_least_direct_gap_over_the_band_gap_in_PBEsol-1/2_in_eV": 0.04}, "structure": {"cell": {"a": 6.485, "b": 7.067, "c": 9.614, "alpha": 108.93, "beta": 90.89, "gamma": 116.15}, "sites": [["Nb", "2i", 0.1073, 0.2225, 0.2236], ["Br", "2i", 0.0763, 0.8139, 0.5621], ["Br", "2i", 0.1236, 0.6156, 0.8516], ["Br", "2i", 0.2479, 0.1873, 0.9547], ["Br", "2i", 0.3105, 0.0051, 0.2484], ["Br", "2i", 0.4559, 0.5861, 0.3348]], "relaxed_in": "r²SCAN+rVV10", "starting_structure": "a measured one from the Crystallography Open Database"}, "notes_on_the_results": {"notes": ["Band gap in PBEsol-1/2, by VASP, on the structure that r²SCAN+rVV10 gave: 2.31 eV, indirect, from a point near k = (0.16, −0.19, 0.06) to a point near k = (0.24, 0.23, −0.34). The least direct gap is 2.35 eV, at a point near k = (0.17, −0.23, 0.15). Here k is in the reciprocal axes of the conventional cell.", "In plain PBEsol, the valence top's projection on the atoms' orbitals is 99% Br p. Half an electron was taken from Br 4p.", "The radius was scanned on a coarser k-mesh, where plain PBEsol gives a gap of 1.49 eV. With Br 4p's potential cut off at 1.58, 1.85 and 2.16 Å, the gap is 2.10, 2.28 and 2.25 eV, so 1.96 Å was taken, at the peak of a curve through those.", "With the correction, the projection is 99% Br p at the valence top, and 79% Nb d and 17% Br p at the conduction bottom.", "Band gap in r²SCAN+rVV10 itself, by our DFT code in the ground state: 1.75 eV, indirect, from a point near k = (0.14, −0.15, 0.04) to a point near k = (0.28, 0.19, −0.35)."]}, "run_times": {"this_calculation": ["VASP, PBEsol-1/2 ground state and band-edge search, with the coarser runs that choose the correction (12 atoms, 32 k-points): 4.7 min on 16 vCPUs (AMD EPYC)."]}}